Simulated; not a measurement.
{"material": "Ag₃Sb on diamond(110)", "family": "contacts to diamond", "design": {"semiconductor": "diamond", "face": "(110)", "contact": "Ag3Sb", "termination": null}, "name": "Ag₃Sb on diamond(110)", "semiconductor": "diamond", "semiconductor_face": "(110)", "contact": "Ag3Sb", "contact_structure": "relaxed from COD 1510041", "contact_space_group": "Pmmn", "spin": "none, so any magnetic order is left out", "terminating_element": null, "segregated_element": null, "method": "Periodic cells of alternating semiconductor and contact, each with two interfaces and its own orientation of the contact, which takes the strain. The learned potential PET-MAD chose each cell's endings and arrangement. Our DFT code then relaxed all but the semiconductor's middle in r²SCAN (PAW, 480 eV). A barrier joins r²SCAN's Fermi level to the bulk's HSE06 band edges through the electrostatic potential in that middle, with spin–orbit coupling in the valence edge. It and the interface energy are means of the cell's two interfaces. The interface energy is against the bulk semiconductor and the strained contact, whose strain energy is the learned potential's, at the chemical potentials given, which are in the middle of any range that is left free, and against the pure element for any added atoms. That with no reservoir has each cell at the potentials that favour it least, of those that the two crystals allow. A relaxation has settled once its forces are under 0.12 eV/Å and the next step promises under 0.03 eV, or once they are under 0.35 eV/Å and two steps have gained under 0.03 eV.", "check_against_measurements": {"summary": "This method failed its comparison with measurements on such contacts. Against published hole barriers of 38 contacts on bare or terminated diamond, it was 0.62 eV off (root mean square), and 0.31 eV too high on average. The difference between two contacts or terminations was 0.66 eV off, which ties with the 0.67 eV of predicting none. Compounds and interface energies are unchecked. That comparison came before terminated faces were made to keep their order, and a rerun of most of those cases was no better. The calculated gap is 5.30 eV, against a measured 5.47 (as quoted by Baumann and Nemanich, Journal of Applied Physics 83, 2072, 1998). So these values are this method's, and aren't known to be a real contact's.", "properties": {}}, "notes": ["with one cell, the barrier is that of the arrangement found, and another search could give a different one", "every interface is clean and at 0 K; the search lets the outer 3 to 4 Å of each crystal mix, which for a reactive metal can take up most or all of the contact, as that may be only 11 Å thick", "the search is short and can miss the lowest arrangement, and the barriers have no image lowering or band bending", "the k-mesh is shifted to leave out the zone's centre, so states at a band's very edge aren't sampled; a negative barrier means that the Fermi level lies in the band, and its size is rough", "VASP supplied the band edges' small steps from the k-mesh to the true extrema, and the spin–orbit shift"], "electron_barrier_eV": 3.89, "hole_barrier_eV": 1.41, "hse06_band_gap_eV": 5.3, "interface_energy_J_per_m2": 4.37, "interface_energy_with_no_reservoir_J_per_m2": 4.37, "values_are": "means over the cells", "cells_without_a_result": 0, "barrier_standard_error_eV": 0.14, "barrier_standard_error_is": "from the 0.14 eV by which such a contact's cells usually scatter", "chemical_potentials_against_the_elements_eV": {"C": 0.0, "Ag": 0.04, "Sb": 0.04}, "cells": [{"contact_face": "(010)", "contact_strains_percent": [3.1, 0.5], "area_angstrom2": 53.8, "formula": "C156Ag33Sb14", "electron_barrier_eV": 3.89, "hole_barrier_eV": 1.41, "interface_energy_J_per_m2": 4.37, "k_mesh": [6, 4, 1], "largest_force_eV_per_angstrom": 0.343, "relaxation_settled": true, "thickest_mixed_layer_angstrom": 0.0, "contact_atoms": 47, "contact_atoms_over_3.6_angstrom_from_the_semiconductors": 36, "structure_from_the_learned_potential": {"lattice_angstrom": [[5.035, 0.0, 0.0], [0.0, 10.682, 0.0], [0.05, 1.167, 34.713]], "species": ["Ag", "Ag", "Sb", "Sb", "Ag", "Ag", "Ag", "Ag", "Ag", "Ag", "Sb", "Sb", "Sb", "C", "C", "C", "C", "C", "C", "C", "C", "C", "C", "C", "C", "C", "C", "C", "C", "C", "C", "C", "C", "C", "C", "C", "C", "C", "C", "C", "C", "C", "C", "C", "C", "C", "C", "C", "C", "C", "C", "C", "C", "C", "C", "C", "C", "C", "C", "C", "C", "C", "C", "C", "C", "C", "C", "C", "C", "C", "C", "C", "C", "C", "C", "C", "C", "C", "C", "C", "C", "C", "C", "C", "C", "C", "C", "C", "C", "C", "C", "C", "C", "C", "C", "C", "C", "C", "C", "C", "C", "C", "C", "C", "C", "C", "C", "C", "C", "C", "C", "C", "C", "C", "C", "C", "C", "C", "C", "C", "C", "C", "C", "C", "C", "C", "C", "C", "C", "C", "C", "C", "C", "C", "C", "C", "C", "C", "C", "C", "C", "C", "C", "C", "C", "C", "C", "C", "C", "C", "C", "C", "C", "C", "C", "C", "C", "C", "C", "C", "C", "C", "C", "C", "C", "C", "C", "C", "C", "Sb", "Sb", "Sb", "Ag", "Ag", "Ag", "Ag", "Ag", "Ag", "Ag", "Ag", "Sb", "Ag", "Sb", "Ag", "Ag", "Ag", "Ag", "Ag", "Ag", "Sb", "Sb", "Ag", "Ag", "Ag", "Ag", "Sb", "Sb", "Ag", "Ag", "Ag", "Ag", "Ag", "Ag"], "cartesian_positions_angstrom": [[0.39, 5.308, -13.568], [0.414, 10.59, -13.346], [2.92, 6.975, -13.354], [2.968, 1.614, -13.303], [0.406, 2.81, -12.299], [2.921, 4.313, -12.144], [2.948, 9.593, -12.06], [0.305, 7.949, -11.992], [2.603, 6.795, -10.548], [3.748, 1.317, -10.541], [0.023, 5.632, -9.77], [1.185, 9.506, -9.732], [1.26, 2.407, -9.705], [3.767, 0.794, -8.285], [3.819, 4.38, -8.222], [2.477, 3.659, -8.212], [2.528, 7.207, -8.189], [2.481, 0.013, -8.156], [0.02, 0.02, -8.158], [-0.008, 7.153, -8.144], [1.25, 8.004, -8.13], [0.035, 3.542, -8.112], [1.214, 4.478, -8.1], [1.255, 0.886, -8.088], [3.771, 7.913, -8.055], [3.764, 1.773, -6.993], [2.517, 6.208, -6.963], [3.779, 5.326, -6.951], [2.51, 2.677, -6.955], [3.773, 8.924, -6.947], [2.508, 9.781, -6.927], [5.035, 2.635, -6.92], [-0.001, 9.78, -6.925], [1.251, 5.369, -6.909], [-0.006, 6.225, -6.902], [1.261, 1.785, -6.889], [1.253, 8.901, -6.895], [3.775, 0.88, -5.689], [2.524, 7.123, -5.678], [3.776, 4.443, -5.666], [2.515, 0.001, -5.664], [1.26, 0.89, -5.642], [0.002, -0.004, -5.665], [1.256, 8.004, -5.652], [2.519, 3.562, -5.674], [-0.006, 7.115, -5.65], [5.03, 3.55, -5.662], [3.779, 8.009, -5.652], [1.255, 4.448, -5.656], [3.773, 1.776, -4.42], [2.52, 6.233, -4.413], [0.0, 9.789, -4.401], [5.034, 6.227, -4.396], [2.521, 9.795, -4.403], [2.52, 2.668, -4.407], [3.774, 8.905, -4.402], [1.262, 5.34, -4.402], [5.029, 2.668, -4.401], [1.265, 8.901, -4.4], [1.258, 1.782, -4.397], [3.774, 5.342, -4.406], [0.0, 7.121, -3.147], [3.777, 4.451, -3.147], [0.0, 0.0, -3.147], [3.777, 8.011, -3.147], [0.0, 3.561, -3.147], [3.777, 0.89, -3.147], [2.518, 7.121, -3.147], [1.259, 4.451, -3.147], [2.518, 0.0, -3.147], [1.259, 8.011, -3.147], [2.518, 3.561, -3.147], [1.259, 0.89, -3.147], [1.259, 8.902, -1.888], [0.0, 6.231, -1.888], [1.259, 1.78, -1.888], [0.0, 9.792, -1.888], [1.259, 5.341, -1.888], [0.0, 2.67, -1.888], [3.777, 8.902, -1.888], [2.518, 6.231, -1.888], [3.777, 1.78, -1.888], [2.518, 9.792, -1.888], [3.777, 5.341, -1.888], [2.518, 2.67, -1.888], [2.518, 0.0, -0.629], [1.259, 8.011, -0.629], [2.518, 3.561, -0.629], [1.259, 0.89, -0.629], [2.518, 7.121, -0.629], [1.259, 4.451, -0.629], [0.0, 0.0, -0.629], [3.777, 8.011, -0.629], [0.0, 3.561, -0.629], [3.777, 0.89, -0.629], [0.0, 7.121, -0.629], [3.777, 4.451, -0.629], [3.777, 1.78, 0.629], [2.518, 9.792, 0.629], [3.777, 5.341, 0.629], [2.518, 2.67, 0.629], [3.777, 8.902, 0.629], [2.518, 6.231, 0.629], [1.259, 1.78, 0.629], [0.0, 9.792, 0.629], [1.259, 5.341, 0.629], [0.0, 2.67, 0.629], [1.259, 8.902, 0.629], [0.0, 6.231, 0.629], [0.0, 3.561, 1.888], [3.777, 0.89, 1.888], [0.0, 7.121, 1.888], [3.777, 4.451, 1.888], [0.0, 0.0, 1.888], [3.777, 8.011, 1.888], [2.518, 3.561, 1.888], [1.259, 0.89, 1.888], [2.518, 7.121, 1.888], [1.259, 4.451, 1.888], [2.518, 0.0, 1.888], [1.259, 8.011, 1.888], [1.259, 5.341, 3.147], [0.0, 2.67, 3.147], [1.259, 8.902, 3.147], [0.0, 6.231, 3.147], [1.259, 1.78, 3.147], [0.0, 9.792, 3.147], [3.777, 5.341, 3.147], [2.518, 2.67, 3.147], [3.777, 8.902, 3.147], [2.518, 6.231, 3.147], [3.777, 1.78, 3.147], [2.518, 9.792, 3.147], [2.517, 7.118, 4.397], [1.25, 0.892, 4.393], [1.261, 8.004, 4.396], [2.521, 3.562, 4.402], [-0.0, 10.673, 4.394], [5.03, 3.566, 4.406], [1.256, 4.452, 4.404], [3.777, 4.453, 4.397], [2.513, 0.003, 4.415], [3.78, 0.879, 4.405], [3.771, 8.007, 4.414], [5.033, 7.118, 4.418], [1.247, 1.808, 5.641], [1.259, 8.897, 5.646], [2.515, 6.228, 5.644], [-0.009, 2.685, 5.658], [0.003, 9.763, 5.652], [2.522, 2.631, 5.675], [1.262, 5.343, 5.677], [3.77, 5.343, 5.67], [3.782, 1.764, 5.68], [2.512, 9.798, 5.693], [3.772, 8.915, 5.708], [-0.001, 6.21, 5.713], [1.226, 0.913, 6.83], [0.039, -0.006, 6.831], [2.519, 3.543, 6.861], [2.517, 7.156, 6.872], [1.304, 4.391, 6.892], [3.732, 4.398, 6.889], [1.244, 7.974, 6.886], [5.02, 7.168, 6.943], [-0.0, 3.624, 6.942], [3.772, 7.965, 6.948], [2.481, 0.092, 6.951], [3.821, 0.814, 6.951], [2.55, 5.6, 8.436], [1.223, 9.515, 8.458], [0.038, 2.082, 8.493], [3.652, 8.683, 9.304], [0.081, 6.363, 9.383], [2.604, 2.854, 9.572], [0.27, 3.705, 10.998], [3.03, 0.168, 11.084], [0.631, 9.124, 11.179], [2.936, 5.361, 11.178], [3.12, 8.192, 12.251], [0.472, 6.389, 12.302], [2.883, 2.766, 12.385], [0.456, 1.022, 12.448], [3.012, 0.05, 13.978], [3.004, 5.422, 13.98], [0.529, 9.071, 14.023], [0.453, 3.741, 13.902], [0.482, 0.979, 15.352], [0.497, 6.339, 15.29], [3.012, 8.169, 15.354], [2.984, 2.838, 15.352], [0.481, 9.078, 16.886], [0.462, 3.734, 16.752], [2.993, 0.083, 16.875], [2.99, 5.404, 16.84], [0.48, 1.001, 18.301], [0.461, 6.351, 18.218], [2.984, 8.194, 18.314], [2.942, 2.825, 18.337], [2.974, 0.115, 19.75], [2.925, 5.444, 19.681], [0.465, 9.178, 19.809], [0.382, 3.776, 19.619]]}, "structure_relaxed_in_r2scan": {"lattice_angstrom": [[5.035, 0.0, 0.0], [0.0, 10.682, 0.0], [0.191, 1.132, 34.916]], "species": ["Ag", "Ag", "Sb", "Sb", "Ag", "Ag", "Ag", "Ag", "Ag", "Ag", "Sb", "Sb", "Sb", "C", "C", "C", "C", "C", "C", "C", "C", "C", "C", "C", "C", "C", "C", "C", "C", "C", "C", "C", "C", "C", "C", "C", "C", "C", "C", "C", "C", "C", "C", "C", "C", "C", "C", "C", "C", "C", "C", "C", "C", "C", "C", "C", "C", "C", "C", "C", "C", "C", "C", "C", "C", "C", "C", "C", "C", "C", "C", "C", "C", "C", "C", "C", "C", "C", "C", "C", "C", "C", "C", "C", "C", "C", "C", "C", "C", "C", "C", "C", "C", "C", "C", "C", "C", "C", "C", "C", "C", "C", "C", "C", "C", "C", "C", "C", "C", "C", "C", "C", "C", "C", "C", "C", "C", "C", "C", "C", "C", "C", "C", "C", "C", "C", "C", "C", "C", "C", "C", "C", "C", "C", "C", "C", "C", "C", "C", "C", "C", "C", "C", "C", "C", "C", "C", "C", "C", "C", "C", "C", "C", "C", "C", "C", "C", "C", "C", "C", "C", "C", "C", "C", "C", "C", "C", "C", "C", "Sb", "Sb", "Sb", "Ag", "Ag", "Ag", "Ag", "Ag", "Ag", "Ag", "Ag", "Sb", "Ag", "Sb", "Ag", "Ag", "Ag", "Ag", "Ag", "Ag", "Sb", "Sb", "Ag", "Ag", "Ag", "Ag", "Sb", "Sb", "Ag", "Ag", "Ag", "Ag", "Ag", "Ag"], "cartesian_positions_angstrom": [[0.292, 5.201, -13.601], [0.354, 10.517, -13.403], [2.761, 6.9, -13.415], [2.931, 1.503, -13.385], [0.391, 2.702, -12.364], [2.874, 4.226, -12.295], [2.911, 9.536, -12.113], [0.232, 7.882, -12.081], [2.623, 6.85, -10.585], [3.722, 1.232, -10.574], [0.046, 5.653, -9.742], [1.241, 9.508, -9.714], [1.229, 2.404, -9.694], [3.773, 0.788, -8.286], [3.824, 4.377, -8.228], [2.486, 3.651, -8.239], [2.53, 7.209, -8.189], [2.486, 0.012, -8.162], [0.026, 0.021, -8.162], [-0.001, 7.156, -8.139], [1.257, 8.012, -8.12], [0.046, 3.543, -8.126], [1.232, 4.485, -8.118], [1.26, 0.897, -8.097], [3.765, 7.914, -8.058], [3.77, 1.775, -6.996], [2.528, 6.206, -6.966], [3.786, 5.33, -6.956], [2.515, 2.683, -6.965], [3.776, 8.937, -6.953], [2.508, 9.788, -6.921], [5.036, 2.647, -6.92], [0.003, 9.792, -6.921], [1.258, 5.368, -6.918], [0.001, 6.228, -6.899], [1.262, 1.794, -6.891], [1.252, 8.906, -6.886], [3.772, 0.885, -5.691], [2.521, 7.111, -5.677], [3.772, 4.437, -5.678], [2.522, -0.005, -5.657], [1.268, 0.888, -5.651], [-0.001, 0.005, -5.662], [1.257, 8.001, -5.651], [2.516, 3.559, -5.678], [-0.008, 7.115, -5.651], [5.027, 3.551, -5.66], [3.771, 7.996, -5.668], [1.257, 4.447, -5.668], [3.777, 1.78, -4.419], [2.514, 6.219, -4.406], [-0.006, 9.788, -4.402], [5.028, 6.225, -4.397], [2.518, 9.786, -4.399], [2.52, 2.667, -4.409], [3.773, 8.897, -4.414], [1.253, 5.333, -4.409], [5.036, 2.666, -4.402], [1.257, 8.898, -4.403], [1.26, 1.777, -4.403], [3.773, 5.334, -4.415], [0.0, 7.121, -3.147], [3.777, 4.451, -3.147], [0.0, 0.0, -3.147], [3.777, 8.011, -3.147], [0.0, 3.561, -3.147], [3.777, 0.89, -3.147], [2.518, 7.121, -3.147], [1.259, 4.451, -3.147], [2.518, 0.0, -3.147], [1.259, 8.011, -3.147], [2.518, 3.561, -3.147], [1.259, 0.89, -3.147], [1.259, 8.902, -1.888], [0.0, 6.231, -1.888], [1.259, 1.78, -1.888], [0.0, 9.792, -1.888], [1.259, 5.341, -1.888], [0.0, 2.67, -1.888], [3.777, 8.902, -1.888], [2.518, 6.231, -1.888], [3.777, 1.78, -1.888], [2.518, 9.792, -1.888], [3.777, 5.341, -1.888], [2.518, 2.67, -1.888], [2.518, 0.0, -0.629], [1.259, 8.011, -0.629], [2.518, 3.561, -0.629], [1.259, 0.89, -0.629], [2.518, 7.121, -0.629], [1.259, 4.451, -0.629], [0.0, 0.0, -0.629], [3.777, 8.011, -0.629], [0.0, 3.561, -0.629], [3.777, 0.89, -0.629], [0.0, 7.121, -0.629], [3.777, 4.451, -0.629], [3.777, 1.78, 0.629], [2.518, 9.792, 0.629], [3.777, 5.341, 0.629], [2.518, 2.67, 0.629], [3.777, 8.902, 0.629], [2.518, 6.231, 0.629], [1.259, 1.78, 0.629], [0.0, 9.792, 0.629], [1.259, 5.341, 0.629], [0.0, 2.67, 0.629], [1.259, 8.902, 0.629], [0.0, 6.231, 0.629], [0.0, 3.561, 1.888], [3.777, 0.89, 1.888], [0.0, 7.121, 1.888], [3.777, 4.451, 1.888], [0.0, 0.0, 1.888], [3.777, 8.011, 1.888], [2.518, 3.561, 1.888], [1.259, 0.89, 1.888], [2.518, 7.121, 1.888], [1.259, 4.451, 1.888], [2.518, 0.0, 1.888], [1.259, 8.011, 1.888], [1.259, 5.341, 3.147], [0.0, 2.67, 3.147], [1.259, 8.902, 3.147], [0.0, 6.231, 3.147], [1.259, 1.78, 3.147], [0.0, 9.792, 3.147], [3.777, 5.341, 3.147], [2.518, 2.67, 3.147], [3.777, 8.902, 3.147], [2.518, 6.231, 3.147], [3.777, 1.78, 3.147], [2.518, 9.792, 3.147], [2.518, 7.119, 4.398], [1.256, 0.891, 4.397], [1.265, 8.01, 4.399], [2.521, 3.56, 4.403], [-0.003, 10.679, 4.396], [5.027, 3.57, 4.402], [1.255, 4.449, 4.404], [3.773, 4.453, 4.404], [2.522, 0.007, 4.416], [3.783, 0.888, 4.416], [3.773, 8.006, 4.419], [5.037, 7.124, 4.423], [1.254, 1.809, 5.642], [1.267, 8.893, 5.652], [2.508, 6.227, 5.644], [0.006, 2.696, 5.662], [0.009, 9.761, 5.65], [2.532, 2.633, 5.672], [1.256, 5.342, 5.666], [3.767, 5.35, 5.671], [3.799, 1.775, 5.695], [2.512, 9.803, 5.692], [3.773, 8.919, 5.71], [-0.008, 6.212, 5.714], [1.224, 0.918, 6.837], [0.029, -0.012, 6.84], [2.523, 3.557, 6.832], [2.525, 7.148, 6.885], [1.306, 4.413, 6.903], [3.734, 4.4, 6.905], [1.259, 7.979, 6.899], [5.03, 7.174, 6.94], [0.007, 3.632, 6.95], [3.782, 7.95, 6.938], [2.48, 0.095, 6.958], [3.814, 0.81, 6.954], [2.489, 5.582, 8.417], [1.263, 9.518, 8.449], [0.103, 2.09, 8.495], [3.681, 8.71, 9.347], [0.042, 6.36, 9.447], [2.66, 2.778, 9.686], [0.304, 3.641, 11.075], [3.115, 0.104, 11.228], [0.687, 9.096, 11.2], [2.945, 5.281, 11.176], [3.153, 8.105, 12.268], [0.511, 6.359, 12.344], [2.936, 2.734, 12.494], [0.555, 0.969, 12.512], [3.019, -0.034, 14.082], [3.028, 5.34, 14.01], [0.499, 9.065, 14.078], [0.479, 3.72, 14.005], [0.479, 0.956, 15.467], [0.509, 6.321, 15.383], [2.998, 8.107, 15.401], [2.991, 2.764, 15.448], [0.487, 9.094, 16.971], [0.466, 3.765, 16.866], [2.979, 0.011, 16.986], [2.999, 5.325, 16.893], [0.487, 0.976, 18.452], [0.466, 6.353, 18.358], [3.007, 8.146, 18.405], [2.931, 2.785, 18.466], [3.005, 0.003, 19.872], [2.918, 5.378, 19.74], [0.503, 9.117, 19.923], [0.37, 3.791, 19.744]]}}], "run_times": ["structure search with the learned potential PET-MAD (203 atoms): 1,203 s on 16 vCPUs (AMD EPYC).", "r²SCAN relaxation in our DFT code (203 atoms): 810 s on 16 vCPUs (Intel Xeon).", "r²SCAN single point in our DFT code (203 atoms): 1,046 s on 16 vCPUs (Intel Xeon)."]}